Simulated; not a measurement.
{"formula": "RbK6O2", "space_group": "Ibam", "property": "electric field gradients and quadrupole couplings", "method": {"name": "r²SCAN+rVV10", "program": "dft", "known_error": "In our tests on 74 crystals, none a known magnet or with a U, 83 quadrupole couplings lay typically 10% from the measured ones, but small ones can be far off, and in four salts with nearly degenerate d orbitals Fe's Mössbauer splittings were mostly 1.6 to 3 times too large."}, "notes": ["The gradients are for atoms at rest. Vzz is the tensor's principal value of largest size. A coupling is the size of eQVzz/h, for the isotope's tabulated quadrupole moment Q (Stone, IAEA, INDC(NDS)-0833, 2021). A site's number counts its element's sites in the structure's order.", "The gradients are those of the magnetic state, whose order, uneven filling of the orbitals or slight distortion can give a site a gradient or an asymmetry that the structure's symmetry forbids. Where it makes a site's atoms differ, the largest is given. An NQR line leaves out the hyperfine field of that order, which would split it."], "caution": "Some of these results are doubtful; see the notes after them.", "structure": {"cell": {"a": 6.963, "b": 15.997, "c": 17.145}, "sites": [["Rb", "4a", 0, 0, 0.25], ["K", "8j", 0.0435, 0.1338, 0], ["K", "16k", 0.0406, 0.3114, 0.0962], ["O", "8j", 0.2085, 0.7506, 0]], "relaxed_in": "r²SCAN+rVV10", "starting_structure": "a calculated one from the Alexandria database"}, "values": {"sites": {"Rb": {"Vzz_1e21_V_per_m2": 0.69, "asymmetry": 0.43, "isotope": "87Rb", "quadrupole_coupling_size_MHz": 2.24, "highest_NQR_line_MHz": 1.15}, "K1": {"Vzz_1e21_V_per_m2": 4.53, "asymmetry": 0.22, "Vzz_axis": "along c", "isotope": "39K", "quadrupole_coupling_size_MHz": 6.6, "highest_NQR_line_MHz": 3.33}, "K2": {"Vzz_1e21_V_per_m2": 4.24, "asymmetry": 0.07, "Vzz_axis": "at 90° to its shortest bond (to O)", "isotope": "39K", "quadrupole_coupling_size_MHz": 6.18, "highest_NQR_line_MHz": 3.09}, "O": {"Vzz_1e21_V_per_m2": -3.42, "asymmetry": 0.17, "isotope": "17O", "quadrupole_coupling_size_MHz": 2.12, "highest_NQR_line_MHz": 0.631}}}, "ground_state": {"method": "r²SCAN+rVV10", "program": "dft", "energy_above_hull_meV_per_atom": 51, "magnetic_order": "ferromagnetic", "kind_of_order_is_decided_in_this_method": false}, "notes_on_the_results": {"notes": ["At Rb and O, a coarser mesh of k-points may change the gradient by up to a quarter, or by 0.04 × 10²¹ V/m² where it is small.", "The remaining notes are on the crystal's structure and ground state.", "The magnetic order is undecided, since a rougher run with opposed spins, which are slight within the atomic spheres, ended near or below parallel spins and wasn't followed up. DFT often gives a metal weak moments that the real one lacks, so this one's may not be real."]}, "run_times": {"this_property": ["r²SCAN+rVV10 single point with electric field gradients, 2 runs (18 atoms, spin-polarised): 7.5 min (192 k-points) and 11 min (135 k-points) on 16 vCPUs (Intel Xeon)."]}}